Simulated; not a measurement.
{"formula": "ScHf5Ru4", "space_group": "P4/mmm", "property": "plasma frequency and Fermi velocity", "method": {"name": "r²SCAN", "program": "The DFT code and BoltzTraP2 26.3.1", "known_error": "In our tests on 28 metals, its plasma frequencies missed the measured ones by 13% in the median and were mostly too high, most of all in the magnets Fe and FeSn, at 1.7 and 2.6 times the measured."}, "notes": ["BoltzTraP2 interpolated the bands from 304 irreducible k-points. The sums over the Fermi surface are at 300 K, without spin–orbit coupling. The plasma frequency is Drude's, unscreened. All electrons are taken to have one mean free path λ, which isn't calculated. Correlations that make electrons heavier are left out.", "These are the figures of the magnetic order that is given, and can change much with that order.", "The remaining notes are on the crystal's structure and ground state.", "r²SCAN can give a metal moments that are too large, or that the real one lacks, and can choose the wrong order."], "structure": {"cell": {"a": 3.236, "c": 17.29}, "sites": [["Sc", "1a", 0, 0, 0], ["Hf", "1d", 0.5, 0.5, 0.5], ["Hf", "2h", 0.5, 0.5, 0.1275], ["Hf", "2h", 0.5, 0.5, 0.3135], ["Ru", "2g", 0, 0, 0.2192], ["Ru", "2g", 0, 0, 0.4065]], "relaxed_in": "r²SCAN", "starting_structure": "a calculated one from the Alexandria database"}, "values": {"plasma_frequency_eV": 2.38, "rms_fermi_velocity_1e5_m_per_s": 3.6, "resistivity_times_mean_free_path_1e-16_ohm_m2": 34.7, "lowest_plasma_frequency_eV": 1.44, "highest_plasma_frequency_eV": 2.73, "resistivity_times_mean_free_path_along_best_axis_1e-16_ohm_m2": 27.3, "resistivity_times_mean_free_path_along_worst_axis_1e-16_ohm_m2": 74.3}, "ground_state": {"method": "r²SCAN", "program": "dft", "energy_above_hull_meV_per_atom": 54, "magnetic_order": "antiferromagnetic"}, "notes_on_the_results": {"notes": ["The plasma frequency is 2.73 eV in the ab plane and 1.44 along c, with a root mean square of 2.38. On their own k-mesh, these sums have 0.30 states per eV and atom at the Fermi level.", "The resistivity times λ is 27.3 × 10⁻¹⁶ Ω m² in the ab plane and 74.3 along c, with a harmonic mean of 34.7."]}, "run_times": {"this_property": ["r²SCAN single point with band energies, 5 runs (10 atoms, 484 k-points, spin-polarised): from 67 s (bands at 128 k-points) to 2.4 min (bands at 320 k-points) on 16 vCPUs, summing to 8.6 min.", "BoltzTraP2, band interpolation and Boltzmann transport, 3 runs (10 atoms, 18 bands): from 7 s (56 irreducible k-points) to 8 s (304 irreducible k-points) on 4 vCPUs (AMD EPYC), summing to 22 s.", "Together these used 2.3 vCPU-hours."]}}